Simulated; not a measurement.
{"material": "C2/m Al₂O₃(100) on I4/mmm KrF₂(112)", "family": "junctions of semiconductors and insulators", "design": {"substrate": "KrF2", "film": "Al2O3 C2/m", "fit": 1}, "method": "One abrupt interface between two stoichiometric slabs in vacuum, at 0 K, with the film strained to the substrate. Indices are on the axes of each space group's standard setting. Each crystal was relaxed beforehand in r²SCAN+rVV10 in VASP. The learned potential PET-MAD ranked its faces and endings, and with D3 chose the arrangement, and but for magnetic metals and some other magnets set the film's thinning and inner displacements and each slab's far face, which DFT holds as they are. r²SCAN+rVV10 in our DFT code (PAW, 480 eV, dipole correction) relaxed up to 6 Å on each side of the interface, and the same atoms of each slab alone, for up to three pairs of endings. The values are those of the pair with the highest work of separation less the cost of its two cuts, which is the potential's less what the bare slabs gain in DFT. Band edges are those of the unstrained bulk crystals in HSE06, plus any spin–orbit shift from r²SCAN in VASP, lined up by the atoms' potentials in each slab's middle, and followed to the interface along any field there.", "check_against_measurements": {"summary": "The valence offsets were compared with published measurements on 103 pairs, whatever face was measured, and the conduction offsets on 40, many of them derived from measured gaps. They were 0.91 and 0.93 eV off (root mean square). Half of the valence offsets were within 0.38 eV, but 19 missed by over 1 eV, and the worst by 3.9 eV. Sorted afterwards, those with a face that is said to be made neutral by a partly filled plane, or with a warning of a field, did no better than predicting no change, and those with a gap of over 6 eV were about 1.2 eV off. The work and the dipole are unchecked. About a fifth of the library was added after this comparison: most of its magnets, ordered alloys and semimetals, every crystal of over 24 atoms, and those with Pr, Nd or a noble gas.", "properties": {"valence offset": {"bar": "missed, with a mean error in a change of 0.92 eV, against a bar of 0.35 and 1.76 for predicting no change", "least_change_taken_as_resolved": "0.95 eV"}, "conduction offset": {"bar": "missed, with a mean error in a change of 0.70 eV, against a bar of 0.35 and 1.42 for predicting no change", "least_change_taken_as_resolved": "0.95 eV"}}}, "known_limit": "Our DFT code often warns that a k-mesh, which is shifted off Γ, lacks the crystal's symmetry. For 107 bulk crystals with that warning, the HSE06 gaps were within 0.1 eV of VASP's. Its effect on the slabs is untested.", "warnings": ["Nothing tests how far the two crystals would react in time, or whether this interface could be grown. Other faces, endings or oxygen contents can give very different values."], "substrate": {"formula": "KrF2", "space_group": "I4/mmm", "lattice_lengths_A": [4.014, 4.014, 6.481], "face": "(112)", "cells_in_the_ending": 1, "outer_planes_before_relaxing": "F, Kr at 1.3 Å, F at 2.1 Å, F at 2.5 Å", "on_the_relaxed_bare_face": "each element's outermost atom lies at a depth of 0.0 Å for F and 1.3 Å for Kr", "hse06_gap_eV": 4.64, "r2scan_rvv10_gap_without_spin_orbit_coupling_eV": 3.28, "spin_orbit_coupling_included": true, "bare_ionisation_energy_eV": 10.27, "bare_electron_affinity_eV": 5.63}, "film": {"formula": "Al2O3", "space_group": "C2/m", "lattice_lengths_A": [11.754, 2.903, 5.61], "face": "(100)", "cells_in_the_ending": 1, "outer_planes_before_relaxing": "AlO₂, Al at 0.9 Å, O₂ at 2.0 Å", "on_the_relaxed_bare_face": "each element's outermost atom lies at a depth of 0.0 Å for O and 0.3 Å for Al", "note": "The lattice lengths are the unstrained crystal's, and the bare levels the strained film's.", "hse06_gap_eV": 6.64, "r2scan_rvv10_gap_without_spin_orbit_coupling_eV": 5.57, "spin_orbit_coupling_included": false, "bare_ionisation_energy_eV": 7.96, "bare_electron_affinity_eV": 1.32}, "fit": "3 cells of Al₂O₃(100) on 2 of KrF₂(112), with [001] along [1-10], in 48.9 Å² and 174 atoms; the film is strained by +1.2% and −1.1% in the plane and −0.1% along its normal", "values": {"valence_offset_eV": 2.49, "conduction_offset_eV": 4.49, "work_of_separation_J_per_m2": 0.27, "shortest_distance_across_A": 1.98, "interface_dipole_eV": 0.18, "alignment": "staggered (type II), with the lower conduction edge in KrF₂ and the higher valence edge in Al₂O₃"}, "standard_errors": {}, "definitions": {"valence_offset_eV": "The film's valence edge less the substrate's.", "conduction_offset_eV": "The film's conduction edge less the substrate's.", "work_of_separation_J_per_m2": "The energy to part the interface into two relaxed slabs, with the film still strained.", "shortest_distance_across_A": "The shortest distance between an atom of the substrate and one of the film.", "interface_dipole_eV": "How far joining raises the film's levels against the substrate's, from where a common vacuum level puts them."}, "search": ["the learned potential PET-MAD, with D3's dispersion, relaxed 32 placings, and has a work of separation of 0.46 J/m² for this one", "KrF₂ ends, before relaxing and in one cell of its face, in F, Kr at 1.3 Å, F at 2.1 Å, F at 2.5 Å", "Al₂O₃ ends, before relaxing and in one cell of its face, in AlO₂, Al at 0.9 Å, O₂ at 2.0 Å"], "other_endings": [], "bonding": "shortest distance across 1.98 Å (Al–F, the film's atom first); contacts within 1.17 times their covalent radii and 0.7 Å of both atoms' shortest: Al–F 2.0 per nm² at 1.98 Å", "structure": {"cell_A": [[0.0, 5.677, 0.0], [-8.616, 0.0, 0.0], [0.0, 0.0, 57.6]], "symbols": "F Kr F F Kr F F Kr F F Kr F F Kr F F Kr F F Kr F F Kr F F Kr F F Kr F F Kr F F Kr F F Kr F F Kr F F Kr F F Kr F F Kr F F Kr F O O Al Al O O Al Al O O O O Al Al O O Al Al O O O O Al Al O O Al Al O O O O Al Al O O Al Al O O O O Al Al O O Al Al O O O O Al Al O O Al Al O O O O Al Al O O Al Al O O O O Al Al O O Al Al O O O O Al Al O O Al Al O O O O Al Al O O Al Al O O O O Al Al O O Al Al O O O O Al Al O O Al Al O O", "substrate_atoms": 54, "positions_from_the_learned_potential_A": [[-1.0, 0.08, 7.09], [-2.38, 0.08, 8.37], [-3.17, 2.92, 9.44], [-3.78, 0.07, 9.67], [-0.23, 2.9, 10.79], [-1.47, 0.06, 11.61], [-1.58, 2.89, 12.12], [-2.76, 0.03, 13.01], [-3.6, 2.84, 14.02], [-4.05, 0.0, 14.41], [-0.73, 2.84, 15.28], [-1.73, 0.0, 16.16], [-2.18, 2.84, 16.55], [-3.17, -0.0, 17.42], [-4.17, 2.84, 18.29], [-0.31, -0.0, 18.68], [-1.3, 2.84, 19.56], [-2.3, -0.0, 20.43], [-2.74, 2.84, 20.82], [-3.53, 0.01, 21.88], [-0.41, 2.74, 22.87], [-0.7, 5.56, 23.14], [-1.79, 2.71, 24.18], [-2.64, 5.55, 25.48], [-3.2, 2.68, 25.53], [-4.2, 5.44, 26.53], [-0.71, 5.26, 27.69], [-5.3, 0.08, 7.09], [-6.69, 0.08, 8.37], [-7.48, 2.92, 9.44], [-8.09, 0.07, 9.67], [-4.53, 2.9, 10.79], [-5.77, 0.06, 11.61], [-5.88, 2.89, 12.12], [-7.07, 0.03, 13.01], [-7.91, 2.84, 14.02], [-8.35, 0.0, 14.41], [-5.04, 2.84, 15.28], [-6.04, 0.0, 16.16], [-6.48, 2.84, 16.55], [-7.48, 5.68, 17.42], [-8.48, 2.84, 18.29], [-4.61, -0.0, 18.68], [-5.61, 2.84, 19.56], [-6.61, -0.0, 20.43], [-7.05, 2.84, 20.82], [-7.96, 5.62, 21.76], [-4.68, 2.88, 22.62], [-4.72, 0.02, 23.39], [-5.98, 2.88, 24.0], [-6.99, 0.16, 24.7], [-7.28, 2.88, 25.45], [-8.2, 5.61, 26.13], [-5.89, 5.31, 27.63], [-0.3, 5.05, 50.51], [-0.31, 2.59, 50.49], [-7.48, 3.83, 50.25], [-0.3, 0.98, 49.69], [-7.48, 0.96, 48.67], [-7.48, 3.85, 48.43], [-0.31, 3.82, 47.45], [-7.48, 1.06, 46.79], [-0.31, 2.24, 46.69], [-0.31, 5.38, 46.59], [-7.48, 0.9, 44.84], [-1.74, 4.02, 44.72], [-0.3, 5.21, 44.67], [-7.48, 2.45, 43.92], [-0.3, 2.39, 42.93], [-0.3, 5.33, 42.81], [-7.48, 5.28, 41.81], [-0.3, 2.51, 41.07], [-7.48, 3.71, 41.02], [-1.74, 1.15, 40.9], [-0.3, 2.34, 39.14], [-0.3, 5.46, 39.02], [-7.48, 0.98, 38.97], [-0.3, 3.89, 38.23], [-7.48, 3.84, 37.23], [-7.48, 1.09, 37.11], [-0.3, 1.04, 36.12], [-7.48, 3.95, 35.38], [-0.3, 5.15, 35.32], [-0.3, 2.59, 35.21], [-7.48, 3.79, 33.45], [-1.73, 1.24, 33.38], [-0.3, 2.42, 33.24], [-7.48, 5.34, 32.52], [-0.31, 5.31, 31.56], [-0.29, 2.52, 31.39], [-1.75, 2.51, 30.4], [-0.32, 5.34, 29.66], [-1.78, 0.91, 29.62], [-1.78, 4.1, 29.6], [-3.18, 5.05, 50.51], [-3.18, 2.59, 50.49], [-1.74, 3.83, 50.25], [-3.18, 0.98, 49.69], [-1.74, 0.96, 48.67], [-1.74, 3.85, 48.43], [-3.18, 3.82, 47.45], [-1.74, 1.06, 46.79], [-3.18, 2.24, 46.69], [-3.18, 5.38, 46.59], [-1.74, 0.9, 44.84], [-4.61, 4.02, 44.72], [-3.18, 5.21, 44.67], [-1.74, 2.45, 43.92], [-3.18, 2.39, 42.93], [-3.18, 5.33, 42.81], [-1.74, 5.28, 41.81], [-3.17, 2.51, 41.07], [-1.74, 3.71, 41.02], [-4.61, 1.15, 40.9], [-3.18, 2.34, 39.14], [-3.18, 5.46, 39.02], [-1.74, 0.98, 38.97], [-3.18, 3.89, 38.23], [-1.74, 3.84, 37.23], [-1.74, 1.09, 37.11], [-3.18, 1.04, 36.12], [-1.74, 3.95, 35.38], [-3.17, 5.15, 35.32], [-3.17, 2.59, 35.21], [-1.73, 3.78, 33.47], [-4.62, 1.24, 33.38], [-3.18, 2.42, 33.26], [-1.72, 5.35, 32.58], [-3.18, 5.31, 31.66], [-3.18, 2.52, 31.43], [-4.6, 2.51, 30.38], [-3.17, 5.34, 29.86], [-4.57, 0.91, 29.59], [-4.57, 4.1, 29.58], [-6.05, 5.05, 50.51], [-6.05, 2.59, 50.49], [-4.61, 3.83, 50.25], [-6.05, 0.98, 49.69], [-4.61, 0.96, 48.67], [-4.61, 3.85, 48.43], [-6.05, 3.82, 47.45], [-4.61, 1.06, 46.79], [-6.05, 2.24, 46.69], [-6.05, 5.38, 46.59], [-4.61, 0.9, 44.84], [-7.48, 4.02, 44.72], [-6.05, 5.21, 44.67], [-4.61, 2.45, 43.92], [-6.05, 2.39, 42.93], [-6.05, 5.33, 42.81], [-4.61, 5.28, 41.81], [-6.05, 2.51, 41.07], [-4.61, 3.71, 41.02], [-7.48, 1.15, 40.9], [-6.05, 2.34, 39.14], [-6.05, 5.46, 39.02], [-4.61, 0.98, 38.97], [-6.05, 3.89, 38.23], [-4.61, 3.84, 37.23], [-4.61, 1.09, 37.11], [-6.05, 1.04, 36.12], [-4.61, 3.95, 35.38], [-6.05, 5.15, 35.32], [-6.05, 2.59, 35.21], [-4.62, 3.79, 33.47], [-7.48, 1.23, 33.36], [-6.05, 2.43, 33.24], [-4.64, 5.35, 32.58], [-6.04, 5.31, 31.55], [-6.05, 2.52, 31.39], [-7.48, 2.51, 30.35], [-6.04, 5.34, 29.64], [-7.49, 0.92, 29.54], [-7.49, 4.1, 29.53]], "relaxed_positions_A": [[-1.0, 0.08, 7.09], [-2.38, 0.08, 8.37], [-3.17, 2.92, 9.44], [-3.78, 0.07, 9.67], [-0.23, 2.9, 10.79], [-1.47, 0.06, 11.61], [-1.58, 2.89, 12.12], [-2.76, 0.03, 13.01], [-3.6, 2.84, 14.02], [-4.05, 0.0, 14.41], [-0.73, 2.84, 15.28], [-1.73, 0.0, 16.16], [-2.18, 2.84, 16.55], [-3.17, 0.0, 17.42], [-4.17, 2.84, 18.29], [-0.31, 0.0, 18.68], [-1.3, 2.84, 19.56], [-2.3, 0.0, 20.43], [-2.74, 2.84, 20.82], [-3.68, 0.02, 21.74], [-0.44, 2.8, 22.64], [-0.84, 5.62, 22.96], [-1.86, 2.78, 23.92], [-2.72, 5.58, 25.24], [-3.29, 2.75, 25.17], [-4.25, 5.47, 26.45], [-0.76, 5.27, 27.58], [-5.3, 0.08, 7.09], [-6.69, 0.08, 8.37], [-7.48, 2.92, 9.44], [-8.09, 0.07, 9.67], [-4.53, 2.9, 10.79], [-5.77, 0.06, 11.61], [-5.88, 2.89, 12.12], [-7.07, 0.03, 13.01], [-7.91, 2.84, 14.02], [-8.35, 0.0, 14.41], [-5.04, 2.84, 15.28], [-6.04, 0.0, 16.16], [-6.48, 2.84, 16.55], [-7.48, 5.68, 17.42], [-8.48, 2.84, 18.29], [-4.61, 0.0, 18.68], [-5.61, 2.84, 19.56], [-6.61, 0.0, 20.43], [-7.05, 2.84, 20.82], [-8.03, 5.67, 21.69], [-4.73, 2.83, 22.52], [-5.05, 0.01, 23.05], [-6.1, 2.83, 23.83], [-7.1, 0.08, 24.52], [-7.48, 2.8, 25.13], [-8.28, 5.56, 26.01], [-5.96, 5.33, 27.61], [-0.29, 5.07, 50.45], [-0.29, 2.6, 50.43], [-7.47, 3.84, 50.19], [-0.29, 0.99, 49.63], [-7.47, 0.97, 48.61], [-7.47, 3.86, 48.37], [-0.29, 3.83, 47.39], [-7.47, 1.07, 46.73], [-0.29, 2.25, 46.63], [-0.29, 5.39, 46.53], [-7.47, 0.91, 44.78], [-1.73, 4.03, 44.66], [-0.29, 5.22, 44.61], [-7.47, 2.46, 43.86], [-0.29, 2.41, 42.87], [-0.29, 5.34, 42.75], [-7.47, 5.29, 41.75], [-0.29, 2.52, 41.01], [-7.47, 3.72, 40.96], [-1.72, 1.16, 40.84], [-0.29, 2.35, 39.08], [-0.29, 5.47, 38.96], [-7.47, 0.99, 38.91], [-0.29, 3.9, 38.17], [-7.47, 3.85, 37.17], [-7.47, 1.11, 37.05], [-0.29, 1.05, 36.06], [-7.47, 3.96, 35.32], [-0.29, 5.16, 35.26], [-0.29, 2.6, 35.14], [-7.46, 3.8, 33.37], [-1.71, 1.25, 33.29], [-0.28, 2.44, 33.19], [-7.46, 5.35, 32.45], [-0.29, 5.32, 31.49], [-0.28, 2.53, 31.32], [-1.73, 2.51, 30.33], [-0.31, 5.35, 29.63], [-1.76, 0.92, 29.54], [-1.76, 4.1, 29.52], [-3.16, 5.07, 50.45], [-3.16, 2.6, 50.43], [-1.73, 3.84, 50.19], [-3.16, 0.99, 49.63], [-1.73, 0.97, 48.61], [-1.73, 3.86, 48.37], [-3.16, 3.83, 47.39], [-1.73, 1.07, 46.73], [-3.16, 2.25, 46.63], [-3.16, 5.39, 46.53], [-1.73, 0.91, 44.78], [-4.6, 4.03, 44.66], [-3.16, 5.22, 44.61], [-1.73, 2.46, 43.86], [-3.16, 2.41, 42.87], [-3.16, 5.34, 42.75], [-1.73, 5.29, 41.75], [-3.16, 2.52, 41.01], [-1.72, 3.72, 40.96], [-4.6, 1.16, 40.84], [-3.16, 2.35, 39.08], [-3.16, 5.47, 38.96], [-1.73, 0.99, 38.91], [-3.16, 3.9, 38.17], [-1.73, 3.85, 37.17], [-1.73, 1.11, 37.05], [-3.16, 1.05, 36.06], [-1.72, 3.96, 35.32], [-3.16, 5.16, 35.26], [-3.16, 2.6, 35.14], [-1.71, 3.79, 33.39], [-4.61, 1.25, 33.29], [-3.16, 2.44, 33.2], [-1.7, 5.36, 32.52], [-3.16, 5.32, 31.58], [-3.16, 2.53, 31.35], [-4.58, 2.52, 30.31], [-3.16, 5.35, 29.78], [-4.56, 0.92, 29.5], [-4.56, 4.1, 29.48], [-6.03, 5.07, 50.45], [-6.04, 2.6, 50.43], [-4.6, 3.84, 50.19], [-6.03, 0.99, 49.63], [-4.6, 0.97, 48.61], [-4.6, 3.86, 48.37], [-6.03, 3.83, 47.39], [-4.6, 1.07, 46.73], [-6.04, 2.25, 46.63], [-6.04, 5.39, 46.53], [-4.6, 0.91, 44.78], [-7.47, 4.03, 44.66], [-6.03, 5.22, 44.61], [-4.6, 2.46, 43.86], [-6.03, 2.41, 42.87], [-6.03, 5.34, 42.75], [-4.6, 5.29, 41.75], [-6.03, 2.52, 41.01], [-4.6, 3.72, 40.96], [-7.47, 1.16, 40.84], [-6.03, 2.35, 39.08], [-6.03, 5.47, 38.96], [-4.6, 0.99, 38.91], [-6.03, 3.9, 38.17], [-4.6, 3.85, 37.17], [-4.6, 1.11, 37.05], [-6.03, 1.05, 36.06], [-4.6, 3.96, 35.32], [-6.03, 5.16, 35.26], [-6.03, 2.6, 35.14], [-4.6, 3.79, 33.39], [-7.46, 1.24, 33.26], [-6.03, 2.44, 33.19], [-4.62, 5.35, 32.51], [-6.02, 5.32, 31.47], [-6.04, 2.53, 31.31], [-7.47, 2.51, 30.28], [-6.02, 5.35, 29.58], [-7.49, 0.92, 29.47], [-7.48, 4.1, 29.45]], "largest_force_eV_per_A": 0.193}, "notes_on_the_results": {"warnings": ["KrF₂ relaxed to a volume 8% under that of the measured structure from which it started."]}, "run_times": ["structure search with the learned potential PET-MAD and D3 (174 atoms): 833 s on 16 vCPUs (AMD EPYC).", "r²SCAN+rVV10 potentials and edges of a bulk crystal in our DFT code, 2 runs (3 to 10 atoms): 4 to 5 s each on 16 vCPUs (AMD EPYC, Intel Xeon).", "HSE06 band edges of a bulk crystal in our DFT code, 2 runs (3 to 10 atoms): 5 to 27 s each on 16 vCPUs (AMD EPYC, Intel Xeon).", "r²SCAN+rVV10 relaxation of a slab in our DFT code, 3 runs (54 to 174 atoms): 54 to 877 s each on 16 vCPUs (AMD EPYC).", "r²SCAN+rVV10 single point of a slab in our DFT code, 3 runs (54 to 174 atoms): 23 to 157 s each on 16 vCPUs (AMD EPYC, Intel Xeon)."]}